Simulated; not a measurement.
{"material": "AlN with La on 25% of the cation sites, with the dopants filling whole columns along c, stress-free", "series": ["AlN with 12 La on cation sites, in a cell of 48 formula units, stress-free: the dopants' arrangement changes", "AlN with 12 X on cation sites, in a cell of 48 formula units, with the dopants filling whole columns along c, stress-free: the element X changes", "AlN with n La on cation sites, in a cell of 48 formula units, with the dopants filling whole columns along c, stress-free: the number n changes"], "method": "Plane-wave PAW DFT in our DFT code, with static nuclei, in a neutral periodic cell of 48 formula units, Al36La12N48. Structures were searched with the learned potential PET-MAD, which also proposed the steps, and relaxed on r²SCAN+rVV10's forces at the k-point (¼, ¼, ¼). Values in r²SCAN, PBEsol and LDA are each relaxed again in that functional, on its own lattice, and HSE06's are single points on the r²SCAN+rVV10 structures. Energies, gaps and charges are taken on four k-points that include Γ, after a search for lower electronic states, which also tries spin in the main method, and in the others if the gap is narrow. A gap is between the last filled and the first empty level there, a defect's included. The smooth cutoff is centred at 570 eV, or 510 eV in HSE06. The cell's size and c/a are free, and it keeps its hexagonal shape. Coordinations are Hoppe's effective ones, with their weighted bond lengths. The dopants' and vacancies' sites aren't searched again in the reversed state, so it can differ in energy. Uniform reversal is a climbing elastic band on which the columns of atoms along c are held in step. The atoms are otherwise free. A barrier is its top over the starting state. That top wasn't tested for a second unstable direction, so a lower way may lie beside it. The polarisation is half the charge that a reversal moves along c, by Berry phases. Those phases, and the images' and the reversed state's energies, are at (¼, ¼, ¼). The steepest slope is the field along c at which the band's own path would run downhill throughout. Nothing is relaxed in a field, so it only estimates the intrinsic coercive field. Real films switch by nuclei and moving walls, at lower fields. The free path holds no atoms, and its barrier depends on the cell's size. It was searched with PET-MAD, on which its way between the saddles rests. The other methods have only the saddle that is highest in the main one.", "known_errors": ["The checks against measurements give mean differences, for r²SCAN+rVV10 unless another method is named. Our marks were set beforehand. A value's is in brackets, and changes between compositions or stresses have to be within 50% of their size, with 80% going the right way.", "The polarisation, against the remanent one of AlScN, AlBN, AlYN, AlGdN, GaScN and ZnMgO films: 7% off on 15 values (mark 10%); the changes are 37% off; 6 of 6 go the right way. This met our marks.", "The steepest slope of a uniform reversal's energy against its polarisation, in stress-free cells, against alloy films' coercive fields: 4.0 times as large on 9 values (mark 50%). This missed our marks. In clamped AlScN it's 6 times. Films switch by nuclei and moving walls.", "That slope's relative changes, against those of coercive fields: the changes are 39% off; 12 of 14 go the right way. This met our marks.", "Barriers have no measured values. Other dopants weren't checked, nor the effects of vacancies.", "VASP's r²SCAN+rVV10 differs by 1% on 6 barriers (of 228 meV per formula unit on average).", "In undoped crystals, on 24 barriers (of 409 meV per formula unit on average), the differences from the RPA are 3% for r²SCAN+rVV10, 4% for r²SCAN, 8% for PBEsol, 4% for LDA and 2% for HSE06.", "The free path is searched twice, the second time harder, and the lower sound one is kept. ", "Our DFT code warns that the Berry phases' mesh is coarse, but 2×2×4 k-points changed 7 polarisations by 0.2% at most.", "Another quasi-random arrangement of the dopants changed 12 uniform barriers by 4% on average, and 19 meV per formula unit at most."], "starting_state": {"r²SCAN+rVV10": {"a_A": 3.307, "c_A": 5.273, "c_over_a": 1.594, "mean_u": 0.3845, "least_and_most_buckling_of_a_column_A": [0.1, 0.91], "volume_per_cation_site_A3": 24.97, "by_element": {"Al": {"coordination": 3.9, "bond_A": 1.919, "bader_charge_e": 2.48}, "La": {"coordination": 4.3, "bond_A": 2.401, "bader_charge_e": 1.82}, "N": {"coordination": 3.2, "bond_A": 1.933, "bader_charge_e": -2.31}}}, "gap_eV": {"r²SCAN+rVV10": 2.39, "HSE06": 3.16}}, "uniform_reversal": {"by the layered hexagonal structure": {"motion": "Each buckled layer flattens, and buckles the other way.", "barrier_meV_per_formula_unit": {"r²SCAN+rVV10": 335.1, "r²SCAN": 319.8, "PBEsol": 301.4, "LDA": 313.3, "HSE06": 311.7}, "polarisation_uC_per_cm2": {"r²SCAN+rVV10": 114.7, "r²SCAN": 114.2, "PBEsol": 114.0, "LDA": 115.9}, "reversed_state's_energy_meV_per_formula_unit": {"r²SCAN+rVV10": -0.1, "r²SCAN": -0.1, "PBEsol": -0.1, "LDA": -0.1}, "no_field": "In r²SCAN+rVV10, r²SCAN, PBEsol and LDA the band takes another way, or is too irregular for one.", "r²SCAN+rVV10": {"anions'_mean_travel_against_the_cations_A": 1.218, "effective_charge_of_an_anion_over_that_travel_e": -2.94, "images": {"charge_switched_uC_per_cm2": [0.0, 2.2, 3.9, 5.1, 7.6, 12.8, 21.0, 34.7, 52.3, 65.3, 85.2, 110.3, 114.3, 114.7, 114.7, 114.7, 115.0, 119.2, 143.2, 159.9, 164.5, 182.2, 202.7, 214.8, 221.7, 224.3, 225.5, 227.3, 229.4], "energy_meV_per_formula_unit": [0.0, 28.6, 107.3, 185.2, 234.3, 265.7, 296.4, 318.9, 329.6, 335.4, 331.3, 317.5, 313.3, 315.8, 313.3, 315.8, 313.3, 317.5, 330.6, 334.7, 335.3, 326.7, 310.3, 272.2, 236.1, 187.7, 110.5, 29.8, -0.1], "largest_force_left_eV_per_A": 0.12}}, "top": {"r²SCAN+rVV10": {"a_A": 3.807, "c_A": 4.262, "c_over_a": 1.12, "mean_u": 0.4544, "least_and_most_buckling_of_a_column_A": [0.03, 0.29], "volume_per_cation_site_A3": 26.75, "by_element": {"Al": {"coordination": 3.9, "bond_A": 1.91, "bader_charge_e": 2.48}, "La": {"coordination": 4.5, "bond_A": 2.444, "bader_charge_e": 1.86}, "N": {"coordination": 3.1, "bond_A": 1.927, "bader_charge_e": -2.32}}}, "gap_eV": {"r²SCAN+rVV10": 1.37, "HSE06": 2.1}}}}, "lowest_free_path_found": {"search": "PET-MAD relaxed 10 paths, towards 1 reversed state. The one that was kept, by its r²SCAN+rVV10 top, began as the route by the layered hexagonal structure, taken by single columns. It has 18 high summits in PET-MAD, of which r²SCAN+rVV10 refined 1.", "barrier_meV_per_formula_unit": {"r²SCAN+rVV10": 65.1, "r²SCAN": 61.1, "PBEsol": 64.4, "LDA": 68.3, "HSE06": 61.7}, "r²SCAN+rVV10": {"barrier_eV_per_cell": 3.12, "barrier_over_the_lowest_uniform_one": 0.19, "columns_at_the_top": {"under a fifth of the way": 3, "on their way": 1, "over four fifths of the way": 20}}, "top": {"r²SCAN+rVV10": {"a_A": 3.308, "c_A": 5.366, "c_over_a": 1.622, "mean_u": 0.5865, "least_and_most_buckling_of_a_column_A": [-0.93, 0.83], "volume_per_cation_site_A3": 25.42, "by_element": {"Al": {"coordination": 3.8, "bond_A": 1.912, "bader_charge_e": 2.47}, "La": {"coordination": 4.1, "bond_A": 2.391, "bader_charge_e": 1.83}, "N": {"coordination": 3.1, "bond_A": 1.926, "bader_charge_e": -2.31}}}, "gap_eV": {"r²SCAN+rVV10": 2.25, "HSE06": 3.01}}}, "changes": {"from": "AlN with La on 25% of the cation sites, stress-free", "the barrier to uniform reversal by the layered hexagonal structure, in meV per formula unit": {"r²SCAN+rVV10": 15.8, "r²SCAN": 0.1, "PBEsol": 34.4, "LDA": 40.5, "HSE06": -4.1, "methods_agree_on_the_sign": "no"}, "the barrier on the lowest free path found, in meV per formula unit": {"methods_agree_on_the_sign": "yes"}, "the polarisation that reverses by the layered hexagonal structure, in μC/cm²": {"r²SCAN+rVV10": -1.0, "r²SCAN": -1.0, "PBEsol": -0.7, "LDA": -0.8, "methods_agree_on_the_sign": "yes"}}, "r²SCAN+rVV10_structure_at_the_top_by_the_layered_hexagonal_structure": {"cell_A": [[11.42, 0.0, 0.0], [0.0, 13.187, 0.0], [0.0, 0.0, 8.525]], "fractional_positions": {"Al": "0.9675 0.9947 0.9977; 0.1112 0.2834 0.9515; 0.0283 0.1427 0.2120; 0.1520 0.4111 0.2735; 0.9763 0.0048 0.4702; 0.0888 0.2590 0.5125; 0.9514 0.1462 0.7550; 0.1723 0.4705 0.6995; 0.0428 0.5383 0.0052; 0.1476 0.7999 0.9748; 0.0170 0.7153 0.2171; 0.1149 0.9406 0.2266; 0.0314 0.5617 0.4595; 0.1413 0.8025 0.4901; 0.0177 0.7027 0.7422; 0.1174 0.9467 0.7429; 0.5436 0.1550 0.0116; 0.2374 0.2269 0.2540; 0.5462 0.1577 0.4778; 0.2185 0.1780 0.7170; 0.4426 0.8207 0.9526; 0.5464 0.9114 0.2086; 0.4459 0.8251 0.5135; 0.5271 0.9639 0.7569; 0.7002 0.9681 0.9713; 0.8127 0.1820 0.0315; 0.6780 0.0971 0.2532; 0.6869 0.9535 0.4926; 0.8225 0.1886 0.4525; 0.6906 0.1021 0.7128; 0.7542 0.5357 0.9416; 0.8667 0.7587 0.9850; 0.8436 0.9035 0.2417; 0.7575 0.5455 0.5313; 0.8680 0.7572 0.4839; 0.8541 0.9057 0.7232", "La": "0.2966 0.0458 0.9809; 0.5765 0.3432 0.2288; 0.3015 0.0282 0.4608; 0.6345 0.3321 0.7439; 0.3483 0.3878 0.9551; 0.3089 0.6913 0.2181; 0.3603 0.3667 0.5106; 0.2965 0.6768 0.7182; 0.8778 0.4087 0.2273; 0.9326 0.4060 0.7236; 0.6657 0.6742 0.2180; 0.6646 0.7190 0.7324", "N": "0.9647 0.9993 0.2194; 0.0882 0.2847 0.1855; 0.9798 0.1600 0.4311; 0.1227 0.4019 0.5032; 0.9680 0.0096 0.6973; 0.0673 0.2405 0.7303; 0.9601 0.1428 0.9869; 0.1271 0.4250 0.9055; 0.0803 0.5363 0.2272; 0.1466 0.8015 0.1957; 0.0197 0.7059 0.4358; 0.1208 0.9388 0.4453; 0.0797 0.5803 0.6728; 0.1310 0.8040 0.7114; 0.0240 0.6894 0.9731; 0.1155 0.9408 0.9655; 0.1925 0.0894 0.2165; 0.5221 0.1377 0.2403; 0.2457 0.2097 0.4948; 0.5541 0.2969 0.4975; 0.2375 0.0402 0.7179; 0.5193 0.1009 0.6840; 0.2607 0.2251 0.9176; 0.5273 0.2891 0.9655; 0.3091 0.3644 0.2417; 0.4931 0.7823 0.1643; 0.3082 0.7706 0.4622; 0.5326 0.9216 0.4249; 0.3321 0.4886 0.7140; 0.4740 0.8255 0.7336; 0.3021 0.7545 0.9567; 0.5112 0.9593 0.9781; 0.6988 0.9620 0.1934; 0.7745 0.2213 0.2344; 0.7008 0.0948 0.4695; 0.8889 0.4865 0.4693; 0.6925 0.9531 0.7208; 0.8074 0.2116 0.6920; 0.6921 0.1119 0.9467; 0.8976 0.4779 0.9687; 0.6884 0.4901 0.1786; 0.8652 0.7673 0.2029; 0.7287 0.6744 0.4777; 0.8398 0.9032 0.4658; 0.7098 0.5048 0.7359; 0.8745 0.7649 0.7063; 0.7390 0.6728 0.9599; 0.8473 0.9046 0.9494"}}, "run_times": ["one route's r²SCAN+rVV10 relaxations and elastic bands in our DFT code, with starts and steps from PET-MAD (96 atoms): 7,171 s on 8 vCPUs (AMD EPYC).", "a search for paths with PET-MAD, and its r²SCAN+rVV10 saddles in our DFT code, 2 runs (96 atoms): 1,963 to 4,695 s each on 16 vCPUs (AMD EPYC).", "r²SCAN+rVV10 single points in our DFT code, with a search for lower electronic states and Bader charges (96 atoms): 478 s on 8 vCPUs (AMD EPYC).", "the phases, bands and saddle relaxed again in r²SCAN, in our DFT code, with steps from PET-MAD (96 atoms): 3,935 s on 8 vCPUs (Intel Xeon).", "r²SCAN single points in our DFT code, with a search for lower electronic states (96 atoms): 229 s on 8 vCPUs (Intel Xeon).", "the phases, bands and saddle relaxed again in PBEsol, in our DFT code, with steps from PET-MAD (96 atoms): 3,490 s on 8 vCPUs (AMD EPYC).", "PBEsol single points in our DFT code, with a search for lower electronic states (96 atoms): 212 s on 8 vCPUs (Intel Xeon).", "the phases, bands and saddle relaxed again in LDA, in our DFT code, with steps from PET-MAD (96 atoms): 4,352 s on 8 vCPUs (AMD EPYC).", "LDA single points in our DFT code, with a search for lower electronic states (96 atoms): 60 s on 8 vCPUs (Intel Xeon).", "HSE06 single points in our DFT code, with a search for lower electronic states (96 atoms): 41 s on one H100.", "r²SCAN+rVV10 single points in our DFT code, with a search for lower electronic states and Berry phases (96 atoms): 470 s on 8 vCPUs (AMD EPYC).", "r²SCAN single points in our DFT code, with a search for lower electronic states and Berry phases (96 atoms): 455 s on 8 vCPUs (Intel Xeon).", "PBEsol single points in our DFT code, with a search for lower electronic states and Berry phases (96 atoms): 787 s on 8 vCPUs (Intel Xeon).", "LDA single points in our DFT code, with a search for lower electronic states and Berry phases (96 atoms): 251 s on 8 vCPUs (Intel Xeon)."]}